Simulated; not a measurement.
{"formula": "KAlTiO4", "space_group": "P31c", "property": "refractive index and optical absorption", "method": {"name": "r²SCAN by independent particles, moved to HSE06's gap, without excitons, local fields, phonons or spin–orbit coupling", "program": "dft", "known_error": "In our tests on 54 crystals with direct gaps over 1.2 eV, it missed the refractive index measured below the gap by 3% on average, while Abbe numbers were about a quarter too high, and absorption near the edge was often only half the measured."}, "notes": ["The onsets share the error of HSE06's gap. In our tests on 35 oxides of early transition metals to which it gave over 4 eV, HSE06's gap was always wider than the measured one, mostly an edge of absorption, by 1.0 eV on average.", "The remaining notes are on the crystal's structure and ground state.", "In a wide-gap oxide of Ti, V, Nb, Ta, Mo or W, the gap in r²SCAN is typically 0 to 15% below the measured edge of absorption, by our tests."], "structure": {"cell": {"a": 5.357, "c": 9.22}, "sites": [["K", "2a", 0, 0, 0], ["Al", "2b", "1/3", "2/3", 0.1813], ["Ti", "2b", "1/3", "2/3", 0.7968], ["O", "2b", "1/3", "2/3", 0.9918], ["O", "6c", 0.0062, 0.371, 0.2376]], "relaxed_in": "r²SCAN", "starting_structure": "a calculated one, made by putting other elements into a structure from the Materials Project or the Crystallography Open Database and relaxing it with the learned potential PET-OMat"}, "values": {"refractive_index_at_long_wavelengths": 1.67, "electronic_permittivity": 2.79, "refractive_index_at_589_nm": 1.7, "refractive_index_at_589_nm_by_polarisation": {"across c": 1.7, "along c": 1.69}, "birefringence_at_long_wavelengths": 0.003, "birefringence_at_589_nm": 0.002, "abbe_number": 39, "onset_of_direct_absorption_at_1_per_μm_eV": 6.2, "onset_above_band_gap_eV": 0.19, "onset_of_direct_absorption_at_10_per_μm_eV": 6.24, "direct_absorption_at_589_nm_per_μm": 0, "efficiency_of_an_ideal_solar_cell_0.5_μm_thick_by_direct_absorption_percent": 0.0}, "ground_state": {"method": "r²SCAN", "program": "dft", "energy_above_hull_meV_per_atom": 16, "magnetic_order": "none"}, "notes_on_the_results": {"notes": ["Every transition is moved up by 1.02 eV, which makes the least direct gap 6.01 eV, as in HSE06. That is also its band gap.", "The transition across r²SCAN's least direct gap, at Γ, is forbidden or nearly so: its Kane energy 2|p|²/m is under 0.01 eV. The first transition at that point whose mean Kane energy is 1 eV or more lies 0.27 eV higher.", "The polarisations' onsets lie close together: their spread, from where one reaches 1 per μm to where all do, is 0.02 eV.", "Up to 13 eV, the mean ε₂, smoothed by 0.1 eV, has 5 peaks, of which the lowest in energy and the most prominent are 2.5 at 6.6 eV, 4.6 at 8.1 eV, 3.6 at 9.3 eV and 4.5 at 10.2 eV."]}, "run_times": {"this_property": ["HSE06 single point (14 atoms, 32 k-points): 15 s on 16 vCPUs (Intel Xeon Platinum 8488C).", "r²SCAN single point with independent-particle optics (14 atoms, 75 k-points, 105 bands, k·p interpolation between the k-points): 49 s on 4 vCPUs (Intel Xeon).", "r²SCAN single point with independent-particle optics (14 atoms, 75 k-points, 1 k-point for the optics, 39 empty bands): 22 s on 4 vCPUs (Intel Xeon).", "Together these used 8.7 vCPU-minutes."]}}